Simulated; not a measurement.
{"material": "amorphous Hf₆₀Sc₃₀Al₁₀ oxynitride with 31% N", "family": "amorphous high-κ oxides", "design": {"base": "Hf", "second": "Al", "second_percent": 10, "third": "Sc", "third_percent": 30, "fourth": null, "fourth_percent": 0, "nitrogen": 31}, "nominal_atomic_percent": {"Al": 3.91, "Hf": 23.45, "N": 18.88, "O": 42.03, "Sc": 11.73}, "method": "One cell of this glass, which learned potentials quenched from the melt and DFT then relaxed. One cell's values scatter about the glass's. Springs kept the hot anions from pairing. So fast a quench leaves more disorder than a real glass has, and the composition may really crystallise or unmix. VASP then calculated the cells in r²SCAN+rVV10 at one k-point, without spin. A cell counts as relaxed if no force is over 0.15 eV/Å. A learned potential proposes how the ions follow a strain or a field, and directions in which it slides are pinned. That can leave one cell's modulus a fifth too high. The moduli are Voigt's averages, an upper bound. Neighbours are counted within 1.32 times the cation's usual distance to its three nearest anions, and their means are over the cations. The mean bond length averages each kind of bond's median. The formation energy is from the elements' crystals and molecules, whose runs had their own cutoff and k-meshes, with no correction. The electrons' responses are plain r²SCAN's. The spectrum is of independent electrons on a finer mesh, with the empty bands raised by HSE06's shift. Tauc's line is fitted where α is 30,000 to 200,000 per cm, and no gap is given where it ends well below the cells' lowest transitions. The index is at 633 nm, from ε∞ in a finite field, with that spectrum's dispersion.", "check_against_measurements": {"summary": "Against measurements on dense films and bulk glasses of oxides and oxynitrides, this method's mean error, and its root-mean-square error in a change, were: density 1% low and 5% (45 cases); Young's modulus 18% low and 21% (29 cases); index 1% high and 3% (34 cases); dielectric constant κ 3% low and 37% (76 cases); Tauc gap 13% low and 23% (31 cases, and 1 with no value). Over amorphous materials of all sorts, they were 1% high and 2% for 50 bond lengths, and 1% high and 13% for 53 coordination numbers. No formation energy or thermal conductivity was compared.", "properties": {"density": {"bar": "met", "least_change_taken_as_resolved": "12%"}, "Young's modulus": {"bar": "missed, with an error in a change of 21% (23% among films), against a bar of 11% and 64% for predicting no change", "least_change_taken_as_resolved": "26%"}, "refractive index": {"bar": "missed, with an error in a change of 4.1% among films, against a bar of 3.5% and 19% for predicting no change", "least_change_taken_as_resolved": "7%"}, "dielectric constant κ": {"bar": "missed, with an error in a change of 37% (45% among films), against a bar of 15% and 90% for predicting no change", "least_change_taken_as_resolved": "57%"}, "Tauc gap": {"bar": "missed, with an error in a change of 23%, against a bar of 9% and 39% for predicting no change", "least_change_taken_as_resolved": "26%"}, "mean bond length": {"bar": "missed, with an error in a change of 2.7% among films, against a bar of 2% and 22% for predicting no change", "least_change_taken_as_resolved": "4%"}, "mean coordination number": {"bar": "missed, with an error in a change of 13% (15% among films), against a bar of 10% and 69% for predicting no change", "least_change_taken_as_resolved": "17%"}}}, "atoms_in_the_cell": {"Al": 3, "Hf": 24, "N": 19, "O": 42, "Sc": 12}, "density_g_per_cm3": 7.576, "youngs_modulus_gpa": 151.52, "mean_coordination": 5.564, "mean_bond_length_angstrom": 2.099, "formation_energy_ev_per_atom": -3.028, "static_dielectric_constant": 19.959, "refractive_index": 2.284, "tauc_gap_ev": 3.813, "bulk_modulus_gpa": 129.861, "shear_modulus_gpa": 58.03, "electronic_dielectric_constant": 4.955, "hse06_gap_between_levels_at_gamma_ev": 3.825, "failures": [], "structure_from_the_learned_potential": {"cubic_cell_side_angstrom": 10.864, "positions_angstrom": {"Al": [[2.448, 9.058, 0.953], [1.18, 4.768, 10.513], [9.411, 0.524, 7.978]], "Hf": [[7.353, 0.996, 1.362], [5.443, 9.154, 5.843], [0.968, 8.997, 8.096], [4.919, 6.09, 6.985], [7.074, 8.955, 0.039], [7.979, 0.397, 5.153], [4.543, 3.595, 1.348], [10.155, 7.247, 10.678], [9.77, 8.219, 5.847], [4.228, 6.375, 10.757], [4.006, 1.168, 6.621], [9.684, 5.386, 7.718], [2.33, 3.609, 5.454], [10.39, 0.02, 0.528], [0.772, 0.669, 5.812], [5.4, 6.237, 4.023], [8.065, 7.615, 3.126], [2.042, 5.856, 2.407], [0.822, 2.944, 8.186], [1.936, 5.951, 7.829], [7.943, 4.092, 2.409], [7.343, 5.241, 9.882], [6.499, 0.896, 8.691], [5.481, 1.747, 3.861]], "N": [[1.43, 1.908, 4.37], [0.284, 6.038, 9.273], [6.869, 0.215, 3.297], [5.803, 10.583, 0.594], [0.805, 7.596, 6.597], [9.304, 1.686, 1.398], [5.547, 4.873, 0.08], [0.569, 4.477, 6.805], [7.235, 5.774, 3.181], [8.733, 7.027, 6.957], [3.256, 5.085, 6.508], [4.544, 10.769, 4.845], [2.224, 2.063, 7.014], [4.185, 7.538, 5.408], [8.6, 4.051, 8.749], [8.151, 7.169, 9.928], [7.87, 1.187, 7.273], [5.248, 2.286, 7.799], [6.332, 2.802, 2.191]], "O": [[7.457, 9.505, 6.206], [9.912, 6.875, 4.245], [4.085, 5.219, 2.829], [4.933, 10.458, 7.703], [0.294, 3.251, 10.233], [7.303, 1.845, 10.276], [7.002, 2.245, 5.068], [0.52, 5.817, 1.049], [2.949, 7.392, 1.096], [9.809, 0.926, 4.665], [9.123, 9.206, 4.107], [8.829, 4.428, 6.043], [10.03, 0.858, 9.608], [2.926, 10.001, 10.355], [4.133, 2.645, 5.117], [1.4, 4.733, 3.948], [3.853, 1.777, 2.345], [10.132, 9.954, 7.102], [6.284, 8.232, 4.166], [8.476, 4.494, 0.559], [5.623, 7.958, 7.639], [10.515, 1.645, 7.193], [3.459, 9.96, 2.097], [2.599, 7.95, 8.564], [6.132, 4.886, 8.187], [9.464, 7.656, 1.72], [0.967, 0.837, 1.8], [4.17, 2.414, 10.595], [5.258, 8.014, 10.278], [9.656, 3.751, 3.371], [8.581, 10.075, 0.862], [7.442, 9.906, 9.101], [1.698, 7.51, 3.492], [6.58, 8.161, 1.797], [2.785, 4.771, 0.661], [3.888, 5.932, 8.897], [5.948, 5.176, 5.545], [2.098, 10.173, 6.865], [1.146, 9.934, 4.349], [0.719, 9.182, 1.262], [2.264, 4.168, 9.039], [10.669, 8.987, 9.777]], "Sc": [[2.393, 0.535, 3.224], [0.031, 8.558, 3.047], [10.575, 1.971, 3.075], [4.371, 3.723, 8.974], [3.987, 0.578, 0.56], [2.288, 8.401, 5.241], [10.303, 4.952, 4.807], [7.261, 3.436, 6.844], [5.479, 9.651, 2.717], [9.194, 2.792, 10.395], [4.187, 9.063, 8.959], [7.581, 8.243, 7.997]]}}, "structure_relaxed_by_dft": {"cubic_cell_side_angstrom": 10.859, "positions_angstrom": {"Al": [[2.432, 9.016, 0.935], [1.171, 4.803, 10.515], [9.448, 0.632, 7.909]], "Hf": [[7.358, 0.956, 1.36], [5.467, 9.143, 5.83], [1.052, 9.087, 8.067], [4.916, 6.071, 7.012], [7.108, 8.86, 0.101], [8.021, 0.363, 5.103], [4.529, 3.555, 1.371], [10.233, 7.351, 10.716], [9.759, 8.29, 5.869], [4.23, 6.33, 10.779], [3.937, 1.125, 6.62], [9.686, 5.416, 7.758], [2.328, 3.63, 5.46], [10.404, 0.018, 0.449], [0.751, 0.722, 5.795], [5.399, 6.209, 4.045], [8.056, 7.576, 3.181], [2.048, 5.848, 2.414], [0.791, 2.966, 8.198], [1.934, 5.996, 7.822], [7.931, 4.057, 2.429], [7.33, 5.254, 9.898], [6.483, 0.883, 8.66], [5.49, 1.73, 3.886]], "N": [[1.437, 1.924, 4.33], [0.309, 6.098, 9.299], [6.858, 0.175, 3.322], [5.782, 10.523, 0.69], [0.821, 7.684, 6.585], [9.325, 1.663, 1.36], [5.543, 4.815, 0.093], [0.553, 4.525, 6.814], [7.229, 5.729, 3.213], [8.779, 7.061, 6.995], [3.216, 5.161, 6.464], [4.485, 10.719, 4.82], [2.179, 2.094, 7.011], [4.214, 7.537, 5.391], [8.577, 4.053, 8.754], [8.188, 7.184, 9.943], [7.85, 1.165, 7.255], [5.194, 2.264, 7.803], [6.334, 2.752, 2.2]], "O": [[7.523, 9.479, 6.222], [9.883, 6.905, 4.289], [4.084, 5.202, 2.824], [4.936, 10.437, 7.666], [0.276, 3.294, 10.249], [7.3, 1.788, 10.27], [7.013, 2.234, 5.066], [0.526, 5.86, 1.064], [2.968, 7.369, 1.116], [9.822, 0.946, 4.594], [9.12, 9.244, 4.099], [8.801, 4.48, 6.068], [10.097, 0.94, 9.53], [2.941, 9.941, 10.331], [4.105, 2.611, 5.134], [1.375, 4.729, 3.944], [3.873, 1.74, 2.361], [10.21, 10.062, 7.053], [6.334, 8.184, 4.216], [8.432, 4.473, 0.57], [5.635, 7.929, 7.618], [10.453, 1.792, 7.078], [3.411, 9.917, 2.097], [2.683, 7.985, 8.448], [6.119, 4.865, 8.2], [9.398, 7.66, 1.726], [0.982, 0.72, 1.768], [4.129, 2.387, 10.614], [5.311, 7.919, 10.286], [9.647, 3.733, 3.382], [8.608, 10.054, 0.807], [7.201, 9.844, 9.157], [1.671, 7.508, 3.485], [6.528, 8.091, 1.84], [2.77, 4.749, 0.67], [3.885, 5.926, 8.904], [5.936, 5.132, 5.572], [2.155, 10.282, 6.845], [1.139, 9.941, 4.343], [0.676, 9.027, 1.168], [2.241, 4.193, 9.026], [10.673, 9.086, 9.706]], "Sc": [[2.41, 0.506, 3.242], [0.016, 8.576, 3.044], [10.598, 1.983, 3.023], [4.342, 3.681, 9.004], [3.965, 0.543, 0.57], [2.311, 8.405, 5.2], [10.274, 4.961, 4.817], [7.249, 3.468, 6.828], [5.443, 9.618, 2.707], [9.171, 2.808, 10.393], [4.293, 9.024, 8.969], [7.572, 8.241, 8.033]]}}, "run_times": ["melt and quench on the learned potential PET-MAD-S 1.6 (with VASP's single points, to correct its pressure), 6 runs (97 to 102 atoms): 6,272 to 10,957 s each on 4 vCPUs (AMD EPYC).", "r²SCAN+rVV10 relaxation in VASP, 6 runs (97 to 102 atoms): 461 to 1,361 s each on 16 vCPUs (AMD EPYC, Intel Xeon).", "r²SCAN response to a field in VASP, 4 runs (97 to 102 atoms): 1,073 to 2,020 s each on 16 vCPUs (AMD EPYC, Intel Xeon).", "r²SCAN+rVV10 force constants in VASP, 4 runs (97 to 102 atoms): 679 to 1,096 s each on 16 vCPUs (AMD EPYC).", "r²SCAN+rVV10 elastic constants in VASP, 6 runs (97 to 102 atoms): 967 to 1,758 s each on 16 vCPUs (AMD EPYC, Intel Xeon).", "HSE06 levels in VASP, 4 runs (97 to 102 atoms): 186 to 407 s each on 16 vCPUs (Intel Xeon).", "r²SCAN optical spectrum in VASP, 4 runs (97 to 102 atoms): 547 to 1,031 s each on 16 vCPUs (AMD EPYC, Intel Xeon)."]}